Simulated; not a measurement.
{"formula": "SrPb2IrO6", "space_group": "P2_1/c", "property": "electric field gradients and quadrupole couplings", "method": {"name": "r²SCAN", "program": "dft", "known_error": "These runs use the DFT code's usual PAW data, as the ground state did."}, "notes": ["The gradients are for atoms at rest. Vzz is the tensor's principal value of largest size. A coupling is the size of eQVzz/h, for the isotope's tabulated quadrupole moment Q (Stone, IAEA, INDC(NDS)-0833, 2021). A site's number counts its element's sites in the structure's order.", "Spin–orbit coupling is left out, which can move the gradients at and beside Pb and Ir. In our tests it moved some heavy elements' by next to nothing, and Bi's in Bi₂Se₃ by over half.", "We haven't compared a gradient at Pb with measurement, so the known error doesn't cover it.", "The gradients are those of the magnetic state, whose order, uneven filling of the orbitals or slight distortion can give a site a gradient or an asymmetry that the structure's symmetry forbids. Where it makes a site's atoms differ, the largest is given. An NQR line leaves out the hyperfine field of that order, which would split it.", "The gradient at Ir depends on how its open d shell is filled, which spin–orbit coupling, left out here, can change. In our tests on four salts of Fe with nearly degenerate d orbitals, the splittings were mostly 1.6 to 3 times too large.", "The remaining notes are on the crystal's structure and ground state.", "Without a U, r²SCAN can turn an insulating oxide or halide with moments into a metal.", "The magnetic orders were compared without spin–orbit coupling, which is strong on Ir, and can change which is lowest.", "r²SCAN can give a metal moments that are too large, or that the real one lacks, and can choose the wrong order."], "caution": "Some of these results are doubtful; see the notes after them.", "structure": {"cell": {"a": 5.606, "b": 6.361, "c": 10.078, "beta": 123.45}, "sites": [["Sr", "2a", 0, 0, 0], ["Pb", "4e", 0.2179, 0.0487, 0.7242], ["Ir", "2d", 0.5, 0, 0.5], ["O", "4e", 0.1836, 0.1591, 0.4811], ["O", "4e", 0.2506, 0.7408, 0.9256], ["O", "4e", 0.3772, 0.0709, 0.2839]], "relaxed_in": "r²SCAN", "starting_structure": "a calculated one from the Alexandria database"}, "values": {"sites": {"Sr": {"Vzz_1e21_V_per_m2": -8.12, "asymmetry": 0.36, "isotope": "87Sr", "quadrupole_coupling_size_MHz": 59.9, "highest_NQR_line_MHz": 9.88}, "Pb": {"Vzz_1e21_V_per_m2": -7.11, "asymmetry": 0.91}, "Ir": {"Vzz_1e21_V_per_m2": -8.09, "asymmetry": 0.26, "Vzz_axis": "at 14° to its shortest bond (to O)", "isotope": "191Ir", "quadrupole_coupling_size_MHz": 160, "highest_NQR_line_MHz": 80.7}, "O1": {"Vzz_1e21_V_per_m2": 5.62, "asymmetry": 0.75, "isotope": "17O", "quadrupole_coupling_size_MHz": 3.48, "highest_NQR_line_MHz": 0.958}, "O2": {"Vzz_1e21_V_per_m2": 5.01, "asymmetry": 0.84, "isotope": "17O", "quadrupole_coupling_size_MHz": 3.1, "highest_NQR_line_MHz": 0.841}, "O3": {"Vzz_1e21_V_per_m2": -5.98, "asymmetry": 0.82, "isotope": "17O", "quadrupole_coupling_size_MHz": 3.7, "highest_NQR_line_MHz": 1.01}}}, "ground_state": {"method": "r²SCAN", "program": "dft", "energy_above_hull_meV_per_atom": 51, "magnetic_order": "antiferromagnetic"}, "notes_on_the_results": {"notes": ["By Löwdin's projections in the DFT code, Ir's d orbitals hold 6.61 electrons, and dxy + dx²−y² − (dxz + dyz)/2 − dz² is +0.03, with z along the axis of Vzz. These counts move charge from anions to cations, so they compare only between sites with like neighbours, and to about 0.03 electron. A positive imbalance makes Vzz more positive, but uneven p orbitals, which aren't counted, often outweigh it.", "The gradient at Ir is less sure than the known error says.", "At Sr, Pb, O1, O2 and O3, a coarser mesh of k-points may change the gradient by up to a quarter, or by 0.04 × 10²¹ V/m² where it is small.", "Where the asymmetry is near 1, Vzz's sign and axis say little.", "The remaining notes are on the crystal's structure and ground state.", "Spin–orbit coupling takes the ground state's density of states at the Fermi level from 0.04 to 0.15 per eV per atom."]}, "run_times": {"this_property": ["r²SCAN single point with electric field gradients (20 atoms, 600 k-points, spin-polarised): 5.5 min on 16 vCPUs (Intel Xeon).", "r²SCAN single point with electric field gradients on a coarser k-mesh as a check (20 atoms, 288 k-points, spin-polarised): 68 s on 16 vCPUs (Intel Xeon).", "r²SCAN single point (20 atoms, 140 k-points, spin-polarised): 61 s on 16 vCPUs (Intel Xeon).", "Together these used 2.0 vCPU-hours."]}}